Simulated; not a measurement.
{"formula": "LaInTe2", "space_group": "Amm2", "property": "relaxed structure and formation energy", "method": {"name": "r²SCAN+rVV10", "program": "dft", "known_error": "On compounds with a large volume per atom in our tests, it missed measured formation enthalpies by 0.06 eV per atom and volumes by 1.7% on average. Its competing phases and elements may have used any of our builds. Put on one zero, their energies agreed within 0.13 meV per atom in nine of ten, but about one magnetic run in fifty ended in another state."}, "notes": ["A learned potential took the relaxation's first steps, and DFT finished it. No distortion of lower symmetry was looked for, except any that an order of spins or orbitals brings, so the crystal may be unstable against one.", "The values with spin–orbit coupling rest on a further run, with no atom moved. All the others leave it out.", "The hull is built from a list of measured and predicted phases of these elements, in the same method. Most of those were relaxed by a learned potential and then loosely by DFT, which in a few left the potential's cell as it was.", "A label such as Te1 counts that element's sites, in the structure's order.", "The formation energy is relative to double hcp La, fcc In and trigonal Te.", "Our list of phases has no other structure of this formula, so none was compared."], "caution": "Some of these results are doubtful; see the notes after them.", "values": {"formation_energy_eV_per_atom": -1.328, "energy_above_hull_meV_per_atom": 0, "cohesive_energy_eV_per_atom": 4.3, "band_gap_eV": 0.31, "gap_is_direct": false, "least_direct_gap_eV": 0.51, "density_g_per_cm3": 6.81, "volume_Å3_per_atom": 31.02, "magnetic_order": "none", "formation_energy_with_spin_orbit_eV_per_atom": -1.322, "band_gap_with_spin_orbit_eV": 0.29, "least_direct_gap_with_spin_orbit_eV": 0.49, "dimensions_of_bonding": 3, "is_polar": true, "nearest_neighbours_Å": {"In–Te": 2.85, "La–Te": 3.31}, "neighbours": {"La": "7 Te (4 at 3.31, 2 at 3.37 and 1 at 3.49 Å) and 2 In at 3.33 Å", "In": "5 Te (1 at 2.85 and 4 at 3.21 Å) and 2 La at 3.33 Å", "Te1": "4 In at 3.21 Å and 3 La (2 at 3.37 and 1 at 3.49 Å)", "Te2": "1 In at 2.85 Å and 4 La at 3.31 Å"}, "lowest_mixture_of_other_formulas": [{"formula": "La2Te3", "space_group": "Pnma", "share_of_atoms": 0.625, "formation_energy_eV_per_atom": -1.885, "structure_is_by_analogy": true}, {"formula": "In4Te3", "space_group": "Pnnm", "share_of_atoms": 0.292, "formation_energy_eV_per_atom": -0.377, "structure_is_from": "the Materials Project"}, {"formula": "In", "share_of_atoms": 0.083}], "energy_above_that_mixture_meV_per_atom": -41}, "structure": {"cell": {"a": 4.653, "b": 4.427, "c": 12.048}, "sites": [["La", "2a", 0, 0, 0], ["In", "2b", 0.5, 0, 0.1981], ["Te", "2a", 0, 0, 0.7104], ["Te", "2b", 0.5, 0, 0.4344]], "relaxed_in": "r²SCAN+rVV10", "before_relaxation": {"source": "a calculated one from the Alexandria database", "space_group": "Amm2", "cell": {"a": 4.722, "b": 4.44, "c": 12.074}, "sites": [["La", "2a", 0, 0, 0], ["In", "2b", 0.5, 0, 0.1981], ["Te", "2a", 0, 0, 0.7097], ["Te", "2b", 0.5, 0, 0.4375]]}}, "notes_on_the_results": {"notes": ["With a gap as narrow as this crystal's, r²SCAN+rVV10 can put the wrong valley lowest, as it does in Ge.", "Through its 7 Te, La shares faces with 2 La, edges with 2 La and 6 In, and corners with 8 La and 4 In. Through its 5 Te, In shares edges with 6 La and 4 In, and corners with 4 La and 4 In (In–Te–In 175°).", "The relaxed crystal is itself among the listed phases, one from Alexandria.", "No moments survive from a start with parallel spins.", "The band gap is indirect, from a point near k = (0.5, 0, 0.8) to the zone-boundary point k = (0, 0.5, 0.5). The least direct gap lies at a point near k = (0.5, 0, 0.56). Here k is in the reciprocal axes of the conventional cell.", "In r²SCAN+rVV10, a gap as narrow as this crystal's is often half the real one, or less."]}, "run_times": {"relaxation_and_ground_state": ["The learned potential PET-MAD, first guess at the structure, which DFT may not use (4 atoms): 14 s on 4 vCPUs (AMD EPYC).", "r²SCAN+rVV10 single point, 4 runs (4 atoms): from 6 s (72 k-points, spin-polarised) to 11 s (324 k-points) on 4 vCPUs (AMD EPYC), summing to 34 s.", "r²SCAN+rVV10 relaxation (4 atoms, 144 k-points, 6 steps): 14 s on 4 vCPUs (Intel Xeon).", "r²SCAN+rVV10 single point with band energies, 4 runs (4 atoms, 200 k-points): from 8 s (bands at 7 k-points) to 25 s (bands at 192 k-points) on 4 vCPUs, summing to 56 s.", "r²SCAN+rVV10+SOC single point with band energies (4 atoms, 120 k-points, bands at 13 k-points): 15 s on 4 vCPUs (AMD EPYC).", "Together these used 8.9 vCPU-minutes."]}}